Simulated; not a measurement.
{"material": "amorphous Ta₅₁Si₃₅Hf₁₄ oxide", "nominal_atomic_percent": {"Hf": 4.3, "O": 69.28, "Si": 10.75, "Ta": 15.67}, "how_its_cells_were_made": "The learned potential PET-MAD-S 1.6 cooled 6 melts of about 102 atoms (starting temperature 4300 to 4500 K) at 95 to 99 K/ps, with its pressure corrected to DFT's, to 45% of their starting temperature, and then to 300 K in a few ps. VASP, in r²SCAN+rVV10 without spin, then relaxed each glass's atoms and volume at 0 K. Springs kept the hot anions from pairing. So fast a quench leaves more disorder than a real glass has, and the composition may really crystallise or unmix.", "cell": "Number 1 of 6. One cell's values scatter about the glass's.", "atoms_in_the_cell": {"Hf": 4, "O": 70, "Si": 11, "Ta": 16}, "structure": {"method": "A learned potential's quench, last relaxed in r²SCAN+rVV10 by our DFT code.", "cubic_cell_side_angstrom": 11.311, "positions_angstrom": {"Hf": [[8.6, 4.49, 5.56], [2.99, 4.95, 6.01], [10.06, 7.25, 10.56], [9.63, 9.78, 4.22]], "O": [[2.9, 0.55, 4.77], [2.56, 3.1, 5.56], [10.8, 0.65, 9.35], [3.04, 9.46, 3.89], [1.39, 6.1, 5.79], [4.02, 10.44, 7.24], [5.39, 0.43, 10.15], [2.0, 0.46, 10.72], [10.65, 0.04, 2.68], [9.73, 2.97, 10.04], [3.56, 2.72, 8.95], [9.48, 2.47, 2.75], [6.28, 6.8, 8.61], [4.6, 7.81, 5.08], [0.23, 2.09, 1.21], [7.15, 10.52, 0.6], [4.68, 6.96, 10.71], [7.87, 8.67, 4.26], [9.21, 7.71, 8.64], [3.32, 9.16, 11.21], [1.2, 3.04, 10.02], [5.05, 9.42, 1.84], [10.78, 6.74, 1.09], [10.3, 8.93, 2.41], [9.26, 0.74, 0.15], [9.58, 0.0, 5.43], [7.79, 10.91, 9.43], [3.96, 5.28, 4.38], [5.62, 0.96, 2.09], [6.88, 3.08, 2.73], [11.25, 10.63, 0.29], [1.42, 8.49, 1.33], [0.56, 9.89, 4.59], [5.51, 10.56, 4.22], [6.15, 9.11, 6.29], [7.28, 1.19, 5.7], [7.32, 2.26, 10.09], [8.69, 4.77, 3.62], [3.74, 7.12, 2.45], [9.17, 8.93, 11.3], [0.39, 8.37, 10.19], [7.62, 6.43, 6.23], [1.85, 10.05, 8.88], [3.08, 5.03, 9.94], [8.38, 5.98, 10.3], [1.69, 4.45, 7.83], [2.26, 10.8, 1.97], [8.92, 1.37, 7.66], [8.26, 10.65, 2.75], [3.67, 8.25, 8.73], [4.8, 2.68, 0.2], [5.92, 2.13, 7.82], [0.78, 7.35, 3.55], [10.26, 8.2, 5.37], [6.15, 6.56, 3.59], [5.78, 9.22, 10.06], [6.81, 3.77, 5.9], [10.0, 5.43, 6.76], [4.91, 4.82, 2.01], [4.9, 2.02, 5.4], [3.67, 2.52, 3.15], [0.77, 1.68, 3.7], [11.09, 5.78, 9.44], [8.36, 4.09, 0.91], [4.26, 5.39, 7.49], [9.45, 2.73, 5.56], [8.19, 4.47, 8.33], [0.45, 7.67, 7.4], [5.92, 4.27, 9.81], [2.43, 8.86, 6.37]], "Si": [[2.35, 3.79, 9.21], [3.46, 2.09, 4.72], [6.23, 2.31, 6.23], [10.86, 1.68, 2.61], [8.38, 3.66, 2.48], [6.54, 10.59, 10.4], [0.13, 7.77, 2.11], [4.4, 8.45, 10.19], [4.7, 5.98, 3.13], [8.87, 1.3, 6.04], [2.89, 9.43, 7.86]], "Ta": [[6.63, 7.65, 5.13], [4.8, 5.67, 9.28], [0.24, 5.85, 7.68], [1.42, 9.75, 10.77], [0.49, 1.45, 10.76], [0.77, 8.0, 5.43], [6.32, 10.68, 2.5], [8.96, 1.11, 9.49], [5.3, 2.24, 9.62], [1.52, 11.2, 3.61], [9.39, 10.4, 1.06], [5.12, 2.93, 2.0], [8.23, 4.02, 10.28], [3.25, 8.89, 2.11], [8.04, 6.38, 8.23], [4.44, 9.63, 5.52]]}}, "density": {"method": "The volume that VASP's r²SCAN+rVV10 gave after the learned potential's quench.", "known_error": "It was 4% from the measured density (root mean square) in 45 oxide glasses and dense films.", "g_per_cm3": 5.78}, "thermal_conductivity": {"method": "Calculated by the harmonic theory of Allen and Feldman, in r²SCAN+rVV10 without spin, by our plane-wave PAW DFT code. That relaxed the cell's atoms again at its volume, to 0.003 eV/Å, and found its force constants by perturbation theory, at 500 eV and Γ. They were interpolated to 4×4×4 wavevectors, with the long-ranged forces of the Born charges. A mode's diffusivity sums its couplings to the others by the heat flux, and we gave that sum's delta function a Gaussian's standard deviation of 1.2 meV, which is four spacings of the lower half of the modes. The modes have Bose–Einstein statistics, and the structure is frozen at every temperature. Anharmonicity, the long free paths of sound waves, any electrons' heat and a film's interfaces are left out.", "known_error": "It usually reads low, and it failed its check on films. For about 55 bulk oxide glasses at room temperature, it gave a median 0.8 of the measured value, and 0.65 to 1.1 for eight in ten. About a quarter of those were measured as diffusivities, which we multiplied by our own heat capacities. For 19 oxide and nitride films the median was 0.8 too, but that range was 0.5 to 1.6, and it predicted the changes between one laboratory's films no better than assuming none. In–Zn and In–Ga–Zn oxides read 0.45 to 0.75, and no oxide of Hf or Zr could be checked. Other temperatures are nearly unchecked, and the cold values can be much lower still, as Si₃N₄'s was at 100 K.", "cautions": ["Some of these results are doubtful; see the notes after them."], "at_300_k_w_per_m_k": 0.541, "along_x_y_and_z_at_300_k_w_per_m_k": [0.55, 0.485, 0.588], "by_temperature_w_per_m_k": {"100 K": 0.293, "150 K": 0.384, "200 K": 0.45, "250 K": 0.501, "300 K": 0.541, "400 K": 0.597, "500 K": 0.632, "600 K": 0.655}, "notes_on_the_results": {"cautions": ["In this cell, some interpolated modes away from Γ are imaginary, and are left out."]}}, "dielectric_response": {"method": "Perturbation theory in r²SCAN+rVV10 by our DFT code, on a shifted 2×2×2 mesh, with the ions' part from the harmonic modes at Γ. One soft mode can dominate that part in a cell.", "known_error": "These weren't themselves checked against measurements. In 356 oxide cells both constants were a median 2% above those of a method in VASP, whose static constant erred by about 25% against measured oxides. That one was 1.6 to 1.8 times too high for five of nine films with much La or Zr, and only 0.4 to 0.6 of the four highest measured constants, those of Nb₂O₅, SrTa₂O₆, LaLuO₃ and a bismuth borate.", "electronic_dielectric_constant": 3.32, "static_dielectric_constant": 9.91, "mean_born_charges_e": {"Hf": 4.96, "O": -2.09, "Si": 3.79, "Ta": 5.31}}, "run_times": ["r²SCAN+rVV10 relaxation, perturbation theory with a field and Allen–Feldman sums in our DFT code (101 atoms): 667 s on 16 vCPUs (AMD EPYC)."]}